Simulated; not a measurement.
{"formula": "InNbO4", "space_group": "P2/c", "property": "electronic permittivity and Born charges", "method": {"name": "HSE06 perturbation theory, with the ions held, on the structure from r²SCAN", "program": "dft", "known_error": "In our tests of HSE06 on 19 crystals without moments, the electronic permittivity was typically 2% from the measured one, and at worst 35% too low."}, "notes": ["The indices and the reflectance, at normal incidence, hold well below the gap and above the vibrations, and the polarisability is by Clausius and Mossotti's relation. A single permittivity is a mean over directions, and the single index and the reflectance follow from the mean electronic permittivity. The principal indices are listed lowest first, and the birefringence is their spread.", "Tensors have x along a and y in the plane of a and b, and a Born tensor is that of the atom at its site's listed position, with a row for each direction of the field. An element's sites are numbered in the structure's order.", "The structure's stability wasn't tested in HSE06.", "The remaining notes are on the crystal's structure and ground state.", "In a wide-gap oxide of Ti, V, Nb, Ta, Mo or W, the gap in r²SCAN is typically 0 to 15% below the measured edge of absorption, by our tests."], "values": {"electronic_permittivity": 4.54, "refractive_index": 2.13, "principal_refractive_indices": [2.083, 2.124, 2.181], "birefringence": 0.098, "reflectance_below_the_gap": 0.13, "electronic_polarisability_Å3_per_formula_unit": 9.37, "electronic_permittivity_tensor": [[4.54, 0, 0.08], [0, 4.34, 0], [0.08, 0, 4.73]], "born_charges_e": [{"site": "In", "mean": 3.99, "tensor": [[4.48, 0, 0], [0, 3.74, 0], [0, 0, 3.74]]}, {"site": "Nb", "mean": 6.16, "tensor": [[5.59, 0, 0.31], [0, 5.88, 0], [0.34, 0, 6.99]]}, {"site": "O1", "mean": -2.52, "tensor": [[-2.78, -1.26, -0.92], [-1.36, -2.61, -0.59], [-1.01, -0.52, -2.17]]}, {"site": "O2", "mean": -2.55, "tensor": [[-2.26, -0.46, 0.76], [-0.47, -2.2, -0.59], [0.84, -0.73, -3.2]]}]}, "structure": {"cell": {"a": 4.859, "b": 5.797, "c": 5.153, "beta": 91.02}, "sites": [["In", "2e", 0, 0.1812, 0.25], ["Nb", "2f", 0.5, 0.6783, 0.25], ["O", "4g", 0.2404, 0.1188, 0.5985], ["O", "4g", 0.2851, 0.3974, 0.0615]], "relaxed_in": "r²SCAN", "starting_structure": "a measured one from the Crystallography Open Database"}, "ground_state": {"method": "r²SCAN", "program": "dft", "energy_above_hull_meV_per_atom": 0, "magnetic_order": "none"}, "run_times": {"this_property": ["HSE06 single point (12 atoms, 3×3×3 k-mesh): 22 s on 16 vCPUs (AMD EPYC).", "HSE06 DFPT permittivity and Born charges with their ground state (12 atoms, 3×3×3 k-mesh, 4×4×4 k-mesh for the field's response in a reduced basis, 18-point k-mesh for the exact exchange in that response): 23 min on 16 vCPUs (AMD EPYC).", "Together these used 6.3 vCPU-hours."]}}